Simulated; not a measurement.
{"formula": "Rb2B4O5(OH)4·H2O", "space_group": "P-1", "property": "band gap", "method": {"name": "HSE06, without phonons or spin–orbit coupling, but for the values that name the coupling", "program": "dft"}, "notes": ["Coordinates of k are in the reciprocal axes of the conventional cell."], "values": {"band_gap_eV": 6.95, "gap_type": "indirect", "valence_top_at": "zone-boundary point k = (0.5, 0, 0)", "conduction_bottom_at": "Γ", "least_direct_gap_eV": 7.0, "least_direct_gap_at": "Γ", "band_gap_with_spin_orbit_eV": 6.95}, "structure": {"cell": {"a": 7.247, "b": 8.027, "c": 9.154, "alpha": 68.27, "beta": 86.82, "gamma": 74.92}, "sites": [["Rb", "2i", 0.0923, 0.1168, 0.2087], ["Rb", "2i", 0.2027, 0.5889, 0.1954], ["H", "2i", 0.0969, 0.7488, 0.4952], ["H", "2i", 0.3506, 0.6562, 0.8231], ["H", "2i", 0.3697, 0.9235, 0.0568], ["H", "2i", 0.3664, 0.6386, 0.5217], ["H", "2i", 0.4525, 0.2118, 0.3653], ["H", "2i", 0.5031, 0.1015, 0.2489], ["B", "2i", 0.1596, 0.238, 0.5732], ["B", "2i", 0.2729, 0.1171, 0.8502], ["B", "2i", 0.3011, 0.4274, 0.8213], ["B", "2i", 0.4675, 0.2654, 0.6467], ["O", "2i", 0.0218, 0.2755, 0.4579], ["O", "2i", 0.127, 0.1502, 0.7271], ["O", "2i", 0.2223, 0.2835, 0.8979], ["O", "2i", 0.2649, 0.9511, 0.9817], ["O", "2i", 0.2666, 0.5736, 0.8731], ["O", "2i", 0.3224, 0.2925, 0.524], ["O", "2i", 0.3462, 0.746, 0.4221], ["O", "2i", 0.4138, 0.4313, 0.695], ["O", "2i", 0.4644, 0.1014, 0.7839], ["O", "2i", 0.4726, 0.2258, 0.2558]], "relaxed_in": "r²SCAN", "starting_structure": "a guess, made by putting other elements into another crystal's structure, and relaxing or resizing it with learned potentials"}, "ground_state": {"method": "r²SCAN", "program": "dft", "energy_above_hull_meV_per_atom": 0, "band_gap_eV": 5.8, "magnetic_order": "none"}, "notes_on_the_results": {"notes": ["Spin–orbit coupling doesn't change the gap in r²SCAN on this structure, and so is taken not to change HSE06's."], "on_the_method": {"known_error": "In our tests on 19 crystals other than halides to which it gave over 6 eV, HSE06 missed the measured gap, mostly an edge of absorption, by 0.65 eV on average, and was usually too narrow."}}, "run_times": {"this_property": ["HSE06 single point with band energies (44 atoms, 12 k-points, bands at 7 k-points): 75 s on 16 vCPUs (Intel Xeon).", "r²SCAN+SOC single point with band energies (44 atoms, 24 k-points, with a search for the band edges over many further k-points): 44 s on 16 vCPUs (Intel Xeon).", "Together these used 32 vCPU-minutes.", "Of these, the runs added for a study of the band edges with spin–orbit coupling (methods run: r²SCAN+SOC) used 12 vCPU-minutes.", "A calculation may also rest on runs that weren't added for it."]}}